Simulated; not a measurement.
{"title": "Selective deposition: binding and first reactions of MoOCl₄ [tetrachlorooxomolybdenum] on bare amorphous HfO₂", "notation": "A star marks what is bound to the surface.", "series": [{"series": "Selective deposition: MoOCl₄ [tetrachlorooxomolybdenum] on each surface", "what_changes": "the surface"}, {"series": "Selective deposition: each precursor on bare amorphous HfO₂", "what_changes": "the precursor"}], "method": {"slab": "The slab was cut from a glass that the learned potential PET-MAD-S 1.6 quenched from the melt, and that r²SCAN+rVV10 relaxed to zero stress. Its lower part is held, and carries three split water molecules. That potential placed the water, and annealed the slab, and r²SCAN+rVV10 then chose among several forms. For this record DFT relaxed all but the 49 held atoms of the slab's 93 (Hf₂₈H₆O₅₉), in a periodic cell of 11.05 by 10.82 Å at 92° (1.19 nm²) that is 30 Å high.", "dft": "Plane-wave PAW DFT, with a cutoff of 540 eV (around which the plane waves fade out), the Γ point alone, Gaussian smearing of 0.01 eV and a dipole correction. Each gas is one molecule in a box, at the same cutoff. Structures were converged on r²SCAN+rVV10's own forces, to 0.03 eV/Å unless a doubt says otherwise, by our optimiser, in which a learned potential only chooses the next point. Each energy is then a single point with a search for lower electronic states, magnetic ones included. The values in HSE06-D3(BJ), optB88-vdW, rev-vdW-DF2 and ωB97M-V are such single points on r²SCAN+rVV10's structures, and not those methods' own minima or saddles.", "search_for_poses": "Poses of the whole molecule were proposed by the learned potential PET-MAD-S 1.6.0 and another learned potential, from 208 starts and by brief heating. DFT relaxed 6 of the lowest. The bound state is the lowest that stayed whole, of those and of the reactions' own starts, and a lower one may exist.", "search_for_reactions": "The sorts of reaction were chosen by rule, from the molecule's groups and the face's sites. Each was searched with the potential PET-MAD (PET-MAD-S 1.6, learned from r²SCAN without spin), with D3(BJ) added, from many docked starts at a few sites of each kind and from the lowest poses, by climbing from half-made bonds and by driving them. A second search with a learned potential proposed further paths. DFT followed the likeliest paths of the likeliest sorts, going by their tops and by how firmly their products are held. A product is its own path's, and a lower one may lie at another site. No barrier was searched for between the gas, the bound state and a path's own start. A lower path, or another reaction altogether, may exist.", "warnings": "The optimiser's points go through the program's interface for dynamics, which can warn of a trajectory's energy whenever the search jumps to an unrelated structure. A real change of electronic state at a given structure shows against its single point, and is then listed as a doubt.", "states": "All of these are r²SCAN+rVV10's, unless a key names another method. An atom's number is its place in the cell, and a bonded neighbour is any atom within about 1.3 times the sum of the covalent radii, which at a saddle can be a mere contact. Energies count from the surface before the step, with any arriving gas far away. An imaginary wavenumber is from DFT's curvature along a direction that the optimiser's model gave, so its size is a lower limit. A slab's gap and edges are those of the whole thin slab at its k-points, surface states and underside included, so they aren't the material's own. Where a molecule has no bound empty level, its LUMO is a state of its box. The dipole is the whole cell's, and is positive where its positive end is on top. Positions are those of the molecule and the atoms that hold it, with the vacuum along +z."}, "known_errors": ["This method's transition states missed our check against measurements: r²SCAN+rVV10 put 18 of 19, mostly of small molecules on silicon and metals, lower against the gas than experiments do, and was off by 0.38 eV on average (76% of their mean size, or 3.7 decades in a rate at 250 °C), and rev-vdW-DF2 by 0.30 eV (59%). A second check judged r²SCAN+rVV10's mean errors by pass marks that we fixed beforehand. Its measurements are mostly of small molecules, and its desorptions mostly of weakly bound ones, near 200 K. The 55 free-energy barriers to desorption from metals were 22% off, mostly too high, which passes, but is no better than guessing one value for all (rev-vdW-DF2 was 30% off, mostly too low, and misses). Without Au and Ag r²SCAN+rVV10's error is 32%, which would miss. The 31 on bare oxides and graphite were 18% off, which passes (rev-vdW-DF2 was 29% off, and misses). The 20 prefactors of desorption were 1.5 decades off, mostly too high, which only just passes, but is no better than guessing one value for all. The 16 free-energy barriers to a first reaction on metals were 26% off, mostly too low, which misses (rev-vdW-DF2 was 26% off, mostly too low, and misses). The 14 free-energy barriers to a layer's decomposition on metals were 51% off, mostly too high, which misses, and is no better than guessing one value for all (rev-vdW-DF2 was 50% off, and misses). The worst was four times too high, in a perfect layer that left its fragments no free site, and 3 more layers gave no value. The 10 chances that a precursor reacts at a collision were 4.2 decades off, too high in 8, which misses, and is no better than guessing one value for all (rev-vdW-DF2 was 4.0 decades off, too high in 8, and misses). About half of those references are our estimates from the dose that saturates a face, whereas the calculation is for its best site. The 12 chances that H₂ or CH₄ reacts at a collision with a metal were 1.6 decades off, too high in 12, which passes (rev-vdW-DF2 was 1.0 decades off, too high in 10, and passes). The 43 full layers' densities were 27% off, which misses. On metals the outcome was right for 42 of 43 molecules that react on heating, and 18 of 27 that leave whole, which misses. Another 5 of its slowest cases hadn't ended. No rate was checked for a precursor of Mo, Ru or Hf, on a native oxide, or for any precursor on a layer.", "In r²SCAN+rVV10, 39 bound states moved by 0.02 eV on average (1% of the binding), and by 0.2 eV at most. The tops of 34 fastest reactions moved by 0.11 eV (11% of the barrier): four were lower by 0.1 to 0.5 eV, and three were higher, the worst by 0.8 and 1.2 eV. Once a slower reaction's top fell by 0.5 eV, which made it the fastest. Both searches share their potentials and their rules for sites, so they can miss the same path.", "Outside the rates, energies are electronic ones, extrapolated to no smearing, with no zero-point, thermal or entropy terms and no spin–orbit coupling. They hold for this slab and coverage, and the slab's size wasn't varied for this case.", "The face is one ideal slab, without steps, defects or impurities other than any that its description names, and it carries one such molecule in each cell.", "These are calculated steps on ideal slabs, and no forecast of whether or where a film grows, even where the methods agree. A rule that we built on such steps called 22 of 50 published cases of selective deposition rightly (44%), where always saying “no selectivity” gets 25."], "doubts": ["This is one patch of 1.2 nm² of one glass, whose sites differ from each other and from other patches'.", "Some of these results are doubtful; see the notes after them."], "binding": {"value": {"quantity": "adsorption energy, which is negative where it binds. With its sign turned it's the barrier to desorption, if none lies in the way of adsorption", "eV": {"r²SCAN+rVV10": -2.93, "HSE06-D3(BJ)": -3.02, "optB88-vdW": -2.6, "rev-vdW-DF2": -2.39, "ωB97M-V": -2.96}, "agreement": "The slab's 5 methods with dispersion agree on the sign, and span 0.63 eV, or 22% of r²SCAN+rVV10's value."}, "relaxed_poses_above_the_lowest_in_r²SCAN+rVV10_eV": "0.00 (it reacted), 0.39 (it reacted), 0.48 (it reacted), 0.58, 0.59, 0.82. These are the relaxations' own energies, before any search for a lower magnetic state.", "held_by": "1 bond between its Mo and the face's O, 1 bond between its Cl and the face's Hf and 1 bond between its O and the face's Hf", "shortest_distances_Å": {"its Mo to the face's O": 1.79, "its Cl to the face's Hf": 2.46, "its O to the face's Hf": 2.3}, "its_most_stretched_bond": "Mo–Cl, by 24%", "states": {"the surface alone": {"bonded_neighbours_Å": {"O82": "Hf64 1.97, Hf74 2.01", "Hf84": "O68 2.01, O83 2.01, O54 2.02, O81 2.06, O78 2.22"}, "bader_charges_e": {"O82": -1.26, "Hf84": 2.67}, "gap_eV": {"r²SCAN+rVV10": 4.29, "HSE06-D3(BJ)": 5.35}, "band_edges_from_the_vacuum_eV": {"r²SCAN+rVV10": {"highest_filled": -7.09, "lowest_empty": -2.8}, "HSE06-D3(BJ)": {"highest_filled": -7.79, "lowest_empty": -2.43}}, "dipole_e_Å": -0.37}, "the free molecule": {"bonded_neighbours_Å": {"Mo94": "O95 1.65, Cl99 2.29, Cl96 2.29, Cl98 2.29, Cl97 2.29", "Cl96": "Mo94 2.29"}, "bader_charges_e": {"Mo94": 2.39, "Cl96": -0.44}, "homo_lumo_gap_eV": {"r²SCAN+rVV10": 1.66, "HSE06-D3(BJ)": 2.49}}, "the bound molecule": {"bonded_neighbours_Å": {"O82": "Mo94 1.79, Hf64 2.14", "Hf84": "O81 2.04, O68 2.05, O83 2.12, O54 2.17, O78 2.18, Cl96 2.46", "Mo94": "O95 1.72, O82 1.79, Cl97 2.26, Cl99 2.30, Cl98 2.46, Cl96 2.83", "Cl96": "Hf84 2.46, Mo94 2.83"}, "bader_charges_e": {"O82": -1.04, "Hf84": 2.69, "Mo94": 2.53, "Cl96": -0.67, "sum over the atoms from the gas": -0.48}, "gap_eV": {"r²SCAN+rVV10": 2.05, "HSE06-D3(BJ)": 3.02}, "dipole_e_Å": -0.68}}, "vibrations": {"method": "r²SCAN+rVV10, harmonic, with imaginary wavenumbers written as negative", "moving_atoms": "Cl4MoO2", "zero_point_energy_less_the_reactants_eV": 0.02, "wavenumbers_per_cm": [916, 828, 427, 399, 390, 348, 296, 281, 254, 239, 190, 174, 154, 145, 119, 111, 100, 76, 71, 64, 31]}, "positions_Å": "O54 0.77 -3.99 13.94; Hf64 2.57 -0.75 14.73; O68 3.32 -2.72 14.24; Hf74 5.19 1.26 16.31; O78 1.23 -5.87 15.82; O81 3.71 -5.50 15.26; O82 3.29 -0.74 16.75; O83 1.28 -2.21 15.79; Hf84 2.32 -4.02 15.46; Mo94 4.16 -1.21 18.24; O95 5.00 0.28 18.38; Cl96 2.95 -3.74 17.82; Cl97 2.44 -0.92 19.67; Cl98 5.72 -2.21 16.61; Cl99 5.34 -2.49 19.74"}, "notes_on_the_binding": ["HSE06-D3(BJ)'s values are less sure, since the program warned of the bound molecule (dispersion reference change)."], "reactions": [{"sort": "scission of its Mo–Cl bond", "equation": "MoOCl₄ → MoOCl₃* + Cl*", "reacting_bonds": {"where_the_path's_search_began": "with the molecule's Mo brought to an O atom bonded to two Hf, and its Cl to a Hf atom bonded to five O, across the bond between those", "bonds_to_form": ["Mo94–O82", "Cl96–Hf74"], "bonds_to_break": ["Mo94–Cl96"], "bonds_free_to_break_or_stay": ["O82–Hf74"]}, "outcome": "No barrier was found along this path. DFT followed it downhill to the reacted state. It starts 0.24 eV below the reactants apart, with the gas's nearest atom 3.4 Å from one of the surface's.", "doubts": ["Some of these results are doubtful; see the notes after them."], "values": [{"quantity": "reaction energy with all the products on the surface, from the reactants apart", "eV": {"r²SCAN+rVV10": -3.52, "HSE06-D3(BJ)": -3.69, "optB88-vdW": -3.21, "rev-vdW-DF2": -2.98, "ωB97M-V": -3.77}, "agreement": "The slab's 5 methods with dispersion agree on the sign, and span 0.79 eV, or 22% of r²SCAN+rVV10's value."}], "states": [{"state": "the path's start", "is": "no minimum, but the point from which DFT's free relaxation began, as the potential's search placed it", "energy_eV": -0.24, "lengths_Å": {"Mo94–O82": 4.27, "Cl96–Hf74": 5.68, "Mo94–Cl96": 2.29, "O82–Hf74": 2.01}}, {"state": "the path's end", "is": "a minimum", "energy_eV": -3.52, "lengths_Å": {"Mo94–O82": 1.88, "Cl96–Hf74": 2.39, "Mo94–Cl96": 4.15, "O82–Hf74": 2.41}, "bonded_neighbours_Å": {"Hf74": "O77 1.97, O58 2.08, O66 2.15, O72 2.26, O82 2.41, Cl96 2.39", "O82": "Mo94 1.88, Hf64 2.16, Hf74 2.41", "Mo94": "O95 1.66, O82 1.88, O83 2.05, Cl98 2.23, Cl99 2.35, Cl97 2.95", "Cl96": "Hf74 2.39"}, "bader_charges_e": {"Hf74": 2.67, "O82": -1.16, "Mo94": 2.58, "Cl96": -0.65, "sum over the atoms from the gas": -0.33}, "gap_eV": {"r²SCAN+rVV10": 1.58, "HSE06-D3(BJ)": 2.45}, "dipole_e_Å": -0.93, "other_bonds_since_the_reactants": "O72–Hf79, O83–Mo94 and Hf84–Cl97 formed, and Mo94–Cl97 parted"}], "positions_Å": {"the path's end": "O58 4.45 0.26 14.62; Hf64 2.62 -0.69 14.66; O66 6.20 2.59 15.42; O72 3.66 3.05 16.67; Hf74 4.92 1.19 16.42; O77 6.58 0.13 16.55; O82 3.18 -0.45 16.73; O83 1.36 -2.05 15.92; Hf84 2.44 -4.09 15.41; Mo94 1.76 -1.16 17.73; O95 0.75 0.16 17.78; Cl96 4.93 1.29 18.81; Cl97 3.39 -3.61 17.57; Cl98 2.75 -1.08 19.73; Cl99 0.16 -2.73 18.41"}, "notes_on_the_results": {"doubts": ["By the path's end, O83–Mo94 and Hf84–Cl97 formed, and Mo94–Cl97 parted too. The energies include that."]}}], "rates": {"about": "Rates are by transition-state theory, from each named method's energies on r²SCAN+rVV10's structures, with a value for each temperature. The spread is the range of the methods' logarithms. rev-vdW-DF2 and optB88-vdW are close kin, so their agreement shows little. Gases are ideal, with their translation, rigid rotation, symmetry number and spin. Calculated vibrations are r²SCAN+rVV10's harmonic ones, of the whole molecule and of the surface's light atoms that it engages. A small imaginary one counts as real, and any under 50 cm⁻¹ is raised to that. Every site is taken to cover 0.2 nm², to match the calculated one, to ignore its neighbours and to trap each molecule that strikes it while it's empty. Desorption follows from that by detailed balance. “At once” marks a constant over kT/h, about 10¹³ s⁻¹, where this theory fails and no spread is given. A reaction's rate is how fast an unreacted site is converted for good, if that were its only reaction. A product can fall back until its by-product leaves, or until a further step uses it up, which is assumed to take a second. Only the time that a site spends unreacted is counted, so a rate can exceed that step's. A reaction with no barrier, whose product lies below the bound molecule, is taken straight from the gas, with no wait as that molecule, so its rate is an upper limit. The rate includes the wait for a molecule, so it can't exceed the collisions, and methods that all reach that limit may still differ on the barrier. Tunnelling, other conformers and a weakly bound molecule's free gliding are left out, so the spread isn't the whole error. These are single steps on an ideal face, and not rates of growth.", "celsius": [150, 250, 350, 450], "gas_pressure_Pa": 10, "log10_collisions_with_a_site_per_second": [4.2, 4.2, 4.1, 4.1], "the_whole_molecule": {"vibrations": "calculated", "entropy_of_adsorption_J_per_mol_K_at_250_C_and_1_bar": -186, "desorption": {"log10_prefactor_per_second_at_250_C": 17.7, "arrhenius_activation_energy_eV_at_250_C": {"r²SCAN+rVV10": 2.82, "rev-vdW-DF2": 2.28, "optB88-vdW": 2.49, "HSE06-D3(BJ)": 2.91, "ωB97M-V": 2.85}, "log10_rate_constant_per_second": {"r²SCAN+rVV10": [-16.0, -9.5, -5.2, -2.1], "rev-vdW-DF2": [-9.5, -4.3, -0.8, 1.7], "optB88-vdW": [-12.0, -6.3, -2.5, 0.3], "HSE06-D3(BJ)": [-17.0, -10.4, -5.9, -2.7], "ωB97M-V": [-16.3, -9.8, -5.4, -2.2], "spread": [7.5, 6.1, 5.1, 4.4]}}, "log10_share_of_sites_taken_if_it_did_not_react": {"r²SCAN+rVV10": [0.0, 0.0, 0.0, 0.0], "rev-vdW-DF2": [0.0, 0.0, 0.0, 0.0], "optB88-vdW": [0.0, 0.0, 0.0, 0.0], "HSE06-D3(BJ)": [0.0, 0.0, 0.0, 0.0], "ωB97M-V": [0.0, 0.0, 0.0, 0.0], "spread": [0.0, 0.0, 0.0, 0.0]}}, "reactions": [{"equation": "MoOCl₄ → MoOCl₃* + Cl*", "note": "No barrier was found on the path to its product, so its rate is an upper limit.", "vibrations": "calculated", "log10_chance_that_a_colliding_molecule_reacts_before_it_leaves": {"r²SCAN+rVV10": [0.0, 0.0, 0.0, 0.0], "rev-vdW-DF2": [0.0, 0.0, 0.0, 0.0], "optB88-vdW": [0.0, 0.0, 0.0, 0.0], "HSE06-D3(BJ)": [0.0, 0.0, 0.0, 0.0], "ωB97M-V": [0.0, 0.0, 0.0, 0.0], "spread": [0.0, 0.0, 0.0, 0.0]}, "log10_rate_per_site_per_second": {"r²SCAN+rVV10": [4.2, 4.2, 4.1, 4.1], "rev-vdW-DF2": [4.2, 4.2, 4.1, 4.1], "optB88-vdW": [4.2, 4.2, 4.1, 4.1], "HSE06-D3(BJ)": [4.2, 4.2, 4.1, 4.1], "ωB97M-V": [4.2, 4.2, 4.1, 4.1], "spread": [0.0, 0.0, 0.0, 0.0]}}]}, "notes_on_the_results": {"doubts": ["The bound molecule has a bond far longer than in the gas (Mo–Cl, by 24%), so it's only loosely called whole.", "D3's coefficients for Mo switch near these structures, by a step of about 0.10 eV for each such atom, so HSE06-D3(BJ)'s values are less sure."]}, "run_times": ["placing of the adsorbate's starts, by geometry alone: 3 s on 4 vCPUs (AMD EPYC).", "relaxations with a learned potential, and not DFT, 2 runs (99 atoms): 3 to 27 s each on one shared H100.", "anneals by molecular dynamics, and relaxations with a learned potential, and not DFT, 3 runs (99 atoms): 35 to 56 s each on one shared H100.", "search for poses with the learned potential PET-MAD-S 1.6.0 and D3 (99 atoms): 959 s on 16 vCPUs (AMD EPYC).", "r²SCAN+rVV10 relaxation, with the learned potential PET-MAD choosing the steps, 10 runs (93 to 99 atoms): 77 to 250 s each on 16 vCPUs (AMD EPYC, Intel Xeon).", "r²SCAN+rVV10 single point, with a search for lower electronic states, 10 runs (93 to 99 atoms): 85 to 312 s each on 16 vCPUs (AMD EPYC, Intel Xeon).", "r²SCAN+rVV10 relaxation of a molecule in the DFT code, with the learned potential PET-MAD choosing the steps (6 atoms): 19 s on 8 vCPUs (AMD EPYC).", "r²SCAN+rVV10 single point of a molecule in the DFT code, with a search for lower electronic states (6 atoms): 23 s on 8 vCPUs (AMD EPYC).", "search for the step's paths with the learned potential PET-MAD and D3(BJ) (99 atoms): 4,258 s on 16 vCPUs (AMD EPYC).", "first guesses at the step's saddles with the learned potential PET-MAD and D3(BJ) (99 atoms): 340 s on 16 vCPUs (AMD EPYC).", "searches for saddles and their ends with a learned potential, and not DFT, 3 runs (99 atoms): 28 to 165 s each on one shared H100.", "turning groups about their bonds, with no energies: 3 s on 4 vCPUs (AMD EPYC).", "checks of the proposed structures with the learned potential PET-MAD and D3(BJ) (99 atoms): 647 s on 8 vCPUs (AMD EPYC).", "r²SCAN+rVV10 search for saddles and their ends in the DFT code, with the learned potential PET-MAD choosing the steps, 2 runs (99 atoms): 200 to 312 s each on 32 vCPUs (AMD EPYC).", "rev-vdW-DF2 single point of a molecule in the DFT code, with a search for lower electronic states (6 atoms): 56 s on 8 vCPUs (Intel Xeon).", "optB88-vdW single point of a molecule in the DFT code, with a search for lower electronic states (6 atoms): 19 s on 8 vCPUs (AMD EPYC).", "HSE06-D3(BJ) single point of a molecule in the DFT code, with a search for lower electronic states (6 atoms): 29 s on 8 vCPUs (AMD EPYC).", "ωB97M-V single point of a molecule in the DFT code, with a search for lower electronic states (6 atoms): 63 s on 8 vCPUs (AMD EPYC).", "rev-vdW-DF2 single point, with a search for lower electronic states, 3 runs (93 to 99 atoms): 64 to 125 s each on 16 vCPUs (AMD EPYC, Intel Xeon).", "optB88-vdW single point, with a search for lower electronic states, 3 runs (93 to 99 atoms): 56 to 99 s each on 16 vCPUs (AMD EPYC, Intel Xeon).", "HSE06-D3(BJ) single point, with a search for lower electronic states, 3 runs (93 to 99 atoms): 546 to 1,001 s each on 16 vCPUs (AMD EPYC, Intel Xeon).", "ωB97M-V single point, with a search for lower electronic states, 3 runs (93 to 99 atoms): 1,487 to 2,177 s each on 16 vCPUs (AMD EPYC).", "rev-vdW-DF2 single points on 3 structures in the DFT code, with a search for lower electronic states (99 atoms): 183 s on 16 vCPUs (AMD EPYC).", "optB88-vdW single points on 3 structures in the DFT code, with a search for lower electronic states (99 atoms): 333 s on 16 vCPUs (Intel Xeon).", "HSE06-D3(BJ) single points on 3 structures in the DFT code, with a search for lower electronic states (99 atoms): 1,158 s on 16 vCPUs (AMD EPYC).", "ωB97M-V single points on 3 structures in the DFT code, with a search for lower electronic states (99 atoms): 5,912 s on 16 vCPUs (AMD EPYC).", "r²SCAN+rVV10 force constants by finite differences in the DFT code, 4 runs (93 to 99 atoms): 256 to 1,607 s each on 16 vCPUs (AMD EPYC, Intel Xeon).", "r²SCAN+rVV10 force constants by finite differences in the DFT code (6 atoms): 155 s on 8 vCPUs (AMD EPYC)."]}